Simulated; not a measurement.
{"formula": "KTl2LaCl6", "space_group": "P2_1/c", "property": "electric field gradients and quadrupole couplings", "method": {"name": "r²SCAN+rVV10", "program": "dft", "known_error": "In our tests on 74 crystals, 83 quadrupole couplings of various elements lay typically 10% from the measured ones, and within 25% four times in five, though small ones can be far off."}, "notes": ["The gradients are for atoms at rest. Vzz is the tensor's principal value of largest size. A coupling is the size of eQVzz/h, for the isotope's tabulated quadrupole moment Q (Stone, IAEA, INDC(NDS)-0833, 2021). A site's number counts its element's sites in the structure's order.", "Spin–orbit coupling is left out, which can move the gradients at and beside Tl. In our tests it moved some heavy elements' by next to nothing, and Bi's in Bi₂Se₃ by over half.", "We haven't compared a gradient at Tl with measurement, so the known error doesn't cover it.", "The remaining notes are on the crystal's structure and ground state.", "Without spin–orbit coupling, the gap in r²SCAN+rVV10 of a halide of Tl or Pb is typically about 10% too narrow.", "With spin–orbit coupling a gap in r²SCAN+rVV10 is usually too narrow, so it needn't be nearer the real one than the gap without."], "values": {"sites": {"K": {"Vzz_1e21_V_per_m2": 1.05, "asymmetry": 0.33, "isotope": "39K", "quadrupole_coupling_size_MHz": 1.54, "highest_NQR_line_MHz": 0.782}, "Tl": {"Vzz_1e21_V_per_m2": 4.69, "asymmetry": 0.6}, "La": {"Vzz_1e21_V_per_m2": -1.31, "asymmetry": 0.76, "isotope": "139La", "quadrupole_coupling_size_MHz": 6.54, "highest_NQR_line_MHz": 1.31}, "Cl1": {"Vzz_1e21_V_per_m2": 0.65, "asymmetry": 0.75, "Vzz_axis": "at 22° to its shortest bond (to La)", "isotope": "35Cl", "quadrupole_coupling_size_MHz": 1.29, "highest_NQR_line_MHz": 0.702}, "Cl2": {"Vzz_1e21_V_per_m2": 2.43, "asymmetry": 0.79, "Vzz_axis": "towards a neighbouring La", "isotope": "35Cl", "quadrupole_coupling_size_MHz": 4.81, "highest_NQR_line_MHz": 2.64}, "Cl3": {"Vzz_1e21_V_per_m2": -2.4, "asymmetry": 0.78, "Vzz_axis": "at 87° to its shortest bond (to La)", "isotope": "35Cl", "quadrupole_coupling_size_MHz": 4.73, "highest_NQR_line_MHz": 2.6}}}, "structure": {"cell": {"a": 7.302, "b": 8.197, "c": 12.5, "beta": 121.66}, "sites": [["K", "2a", 0, 0, 0], ["Tl", "4e", 0.2051, 0.0859, 0.7416], ["La", "2d", 0.5, 0, 0.5], ["Cl", "4e", 0.1309, 0.1673, 0.4503], ["Cl", "4e", 0.2664, 0.7098, 0.4255], ["Cl", "4e", 0.4041, 0.0595, 0.2564]], "relaxed_in": "r²SCAN+rVV10", "starting_structure": "a calculated one from the Alexandria database"}, "ground_state": {"method": "r²SCAN+rVV10", "program": "dft", "energy_above_hull_meV_per_atom": 59, "magnetic_order": "none"}, "notes_on_the_results": {"notes": ["By Löwdin's projections, Cl1's p orbital along the axis of Vzz holds 1.82 electrons, and the two across it 1.84 each on average; Cl2's p orbital along the axis of Vzz holds 1.79 electrons, and the two across it 1.86 each on average; Cl3's p orbital along the axis of Vzz holds 1.88 electrons, and the two across it 1.81 each on average. These counts move charge from anions to cations, so they compare only between sites with like neighbours, and to about 0.03 electron. In our tests an imbalance of under 0.2 electron followed the gradient poorly."]}, "run_times": {"this_property": ["r²SCAN+rVV10 single point with electric field gradients (20 atoms, 60 k-points): 22 s on 16 vCPUs (Intel Xeon).", "r²SCAN+rVV10 single point (20 atoms, 60 k-points): 26 s on 16 vCPUs (Intel Xeon).", "Together these used 13 vCPU-minutes."]}}